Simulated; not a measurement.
{"formula": "TlPdInF6", "space_group": "C2", "property": "relaxed structure and formation energy", "method": {"name": "r²SCAN", "program": "our DFT code", "known_error": "On oxides and halides in our tests, it missed measured formation enthalpies by 0.07 eV per atom and volumes by 1% on average. Its competing phases and elements may have used any of our builds. Put on one zero, their energies agreed within 0.13 meV per atom in nine of ten, but about one magnetic run in fifty ended in another state."}, "notes": ["A learned potential took the relaxation's first steps, and DFT finished it. No distortion of lower symmetry was looked for, except any that an order of spins or orbitals brings, so the crystal may be unstable against one.", "The values with spin–orbit coupling rest on a further run, with no atom moved. All the others leave it out. In our tests on six compounds, our DFT code and VASP differed by 0.01 eV per atom on average in the coupling's effect on the formation energy.", "The hull is built from a list of measured and predicted phases of these elements, in the same method. Most of those were relaxed by a learned potential and then loosely by DFT, which in a few left the potential's cell as it was.", "In our tests the cohesive energies of 22 transition metals missed by 0.4 eV per atom on average, and a compound carries its elements' errors in proportion.", "Without spin–orbit coupling, which lowers free atoms of Tl, Pb, Bi and Po, the cohesive energy is too high.", "A label such as F1 counts that element's sites, in the structure's order.", "Our list of phases has no other structure of this formula, so none was compared.", "In our tests on compounds of Rh, Ir, Pd, Pt or Au with oxygen or a halogen, the gap in r²SCAN was typically 30 to 50% narrower than HSE06's, which may itself be too wide."], "structure": {"cell": {"a": 6.15, "b": 9.327, "c": 5.942, "beta": 94.44}, "sites": [["Tl", "2a", 0, 0, 0], ["Pd", "2b", 0, 0.6809, 0.5], ["In", "2b", 0, 0.3347, 0.5], ["F", "4c", 0.1264, 0.211, 0.7539], ["F", "4c", 0.1543, 0.5197, 0.6614], ["F", "4c", 0.193, 0.8301, 0.6521]], "relaxed_in": "r²SCAN", "before_relaxation": {"source": "a calculated one from the Alexandria database", "space_group": "C2", "cell": {"a": 6.255, "b": 9.596, "c": 5.951, "beta": 93.64}, "sites": [["Tl", "2a", 0, 0, 0], ["Pd", "2b", 0, 0.6737, 0.5], ["In", "2b", 0, 0.3304, 0.5], ["F", "4c", 0.124, 0.2097, 0.757], ["F", "4c", 0.1502, 0.5139, 0.663], ["F", "4c", 0.1892, 0.8218, 0.6535]]}}, "values": {"formation_energy_eV_per_atom": -2.078, "energy_above_hull_meV_per_atom": 104, "cohesive_energy_eV_per_atom": 3.62, "band_gap_eV": 1.62, "gap_is_direct": false, "least_direct_gap_eV": 1.65, "density_g_per_cm3": 5.27, "volume_Å3_per_atom": 18.88, "magnetic_order": "none", "formation_energy_with_spin_orbit_eV_per_atom": -2.056, "band_gap_with_spin_orbit_eV": 1.56, "least_direct_gap_with_spin_orbit_eV": 1.59, "dimensions_of_bonding": 3, "is_polar": true, "nearest_neighbours_Å": {"Pd–F": 1.98, "In–F": 2.01, "Tl–F": 2.61}, "neighbours": {"Tl": "6 F (2 at 2.61, 2 at 2.82 and 2 at 2.93 Å) [TlF₆ octahedron, uneven bonds, angles 78 to 114°]", "Pd": "6 F (2 at 1.98, 2 at 2.00 and 2 at 2.86 Å) [PdF₄ square, angles 81 to 94°]", "In": "6 F (2 at 2.01 and 4 at 2.16 Å) [InF₆ octahedron, angles 74 to 110°]", "F1": "1 In at 2.01 Å, 1 Tl at 2.61 Å and 1 Pd at 2.86 Å", "F2": "1 Pd at 1.98 Å, 1 In at 2.16 Å (Pd–F–In 102°) and 1 Tl at 2.82 Å", "F3": "1 Pd at 2.00 Å, 1 In at 2.16 Å (Pd–F–In 109°) and 1 Tl at 2.93 Å"}, "shortest_distances_of_other_pairs_Å": {"Pd–In": 3.23}, "lowest_mixture_of_other_formulas": [{"formula": "TlIn3F10", "space_group": "Pmma", "share_of_atoms": 0.518, "formation_energy_eV_per_atom": -2.708, "structure_is_by_analogy": true}, {"formula": "TlPdF3", "space_group": "Pm-3m", "share_of_atoms": 0.37, "formation_energy_eV_per_atom": -1.678, "structure_is_from": "the Materials Project"}, {"formula": "PdF2", "space_group": "Pa-3", "share_of_atoms": 0.111, "formation_energy_eV_per_atom": -1.412, "structure_is_from": "the Materials Project"}], "energy_above_that_mixture_meV_per_atom": 104}, "notes_on_the_results": {"notes": ["Through its 6 F, Tl shares corners with 6 Pd and 6 In. Through its 6 F, Pd shares edges with 3 In, and corners with 6 Tl. Through its 6 F, In shares edges with 3 Pd, and corners with 6 Tl.", "The formation energy is relative to hcp Tl, fcc Pd (ferromagnetic in r²SCAN, unlike the real metal; the moments lower that metal by about 10 meV per Pd atom), tetragonal In and F₂ molecules.", "The PdF₂ in the mixture lies 2 meV per atom below its usual form, which is in space group P4_2/mnm (COD 2310524).", "No moments survive from a start with parallel spins.", "The band gap is indirect, from a point near k = (0.18, 0, 0.44) to a point near k = (0.37, 0, −0.22). The least direct gap lies at a point near k = (0.4, 0, −0.4). Here k is in the reciprocal axes of the conventional cell."]}, "run_times": {"relaxation_and_ground_state": ["The learned potential PET-MAD, first guess at the structure, which DFT may not use (9 atoms): 17 s on 4 vCPUs (AMD EPYC).", "Our DFT code, r²SCAN single point, 2 runs (9 atoms): 8 s (45 k-points) and 22 s (60 k-points, spin-polarised) on 4 vCPUs (Intel Xeon).", "Our DFT code, r²SCAN relaxation (9 atoms, 60 k-points, 8 steps): 31 s on 4 vCPUs (Intel Xeon).", "Our DFT code, r²SCAN relaxation (9 atoms, 240 k-points, 2 steps): 10 s on 16 vCPUs (Intel Xeon).", "Our DFT code, r²SCAN single point with band energies, 2 runs (9 atoms, 60 k-points): 11 s (bands at 45 k-points) and 20 s (bands at 112 k-points) on 4 vCPUs (Intel Xeon).", "Our DFT code, r²SCAN+SOC single point with band energies (9 atoms, 45 k-points, bands at 14 k-points): 12 s on 16 vCPUs (Intel Xeon).", "Together these used 13 vCPU-minutes."]}}